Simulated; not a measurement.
{"formula": "LiMnSc4S8", "space_group": "Cm", "property": "pair of antisites", "of": {"defect": "Mn and Sc on each other's sites", "charge": 0}, "method": {"name": "r²SCAN supercell, relaxed in a fixed cell", "program": "dft", "known_error": "It wasn't checked against measurement; in our tests larger cells changed it by up to 0.52 eV, and may change it by more where the two atoms aren't neighbours or leave their sites."}, "notes": ["Two nearby atoms of unlike elements, from among Li, Mn and Sc, were exchanged in a ferromagnetic supercell of 84 atoms that repeats every 13.0 Å, and all atoms were relaxed in the fixed cell.", "Only the neutral defect was calculated, though in a crystal with a gap a charged one may cost less.", "An element's sites are numbered in the order in which the structure lists them.", "The remaining notes are on the crystal's structure and ground state.", "r²SCAN can choose the wrong magnetic order, or give one to a crystal that really has none."], "caution": "The crystal's structure or ground state is in some doubt; see the notes after the results.", "values": {"energy_to_exchange_two_nearby_atoms_eV": -0.67}, "structure": {"cell": {"a": 13.045, "b": 7.47, "c": 7.347, "beta": 123.89}, "sites": [["Li", "2a", 0, 0, 0], ["Mn", "2a", 0.3627, 0, 0.6267], ["Sc", "2a", 0.3737, 0, 0.1187], ["Sc", "2a", 0.7604, 0, 0.2714], ["Sc", "4b", 0.1331, 0.2401, 0.6404], ["S", "2a", 0.1264, 0, 0.3953], ["S", "2a", 0.1409, 0, 0.8895], ["S", "2a", 0.6162, 0, 0.3829], ["S", "2a", 0.6339, 0, 0.8767], ["S", "4b", 0.3698, 0.2266, 0.859], ["S", "4b", 0.3885, 0.2238, 0.4123]], "relaxed_in": "r²SCAN", "starting_structure": "a calculated one from the Alexandria database"}, "ground_state": {"method": "r²SCAN", "program": "dft", "energy_above_hull_meV_per_atom": 81, "magnetic_order": "ferromagnetic"}, "notes_on_the_results": {"notes": ["The cheapest pair is Mn–Sc2 (4.32 Å), whose exchange takes −0.67 eV. Since that is below zero, the crystal is lower with some atoms exchanged than in this order.", "The mean distance to the atoms that were nearest to each site goes from 2.44 to 2.58 Å with Sc on Mn's site (5 S) and from 2.45 to 2.43 Å with Mn on Sc2's site (4 S). The only distance that shortens by 0.4 Å or more, to under 3.6 Å, is Mn–S, from 2.94 to 2.48 Å.", "The exchanged atoms' moments: Mn +4.2 μB, against +3.7 on its own site. Each is counted in a sphere whose size follows the atom's shortest bond, so part of a change can come from that. The crystal's gap in r²SCAN is 0.34 eV, and the swap leaves no level deep in it, and no free electrons or holes.", "A learned potential (PET-OMat) gave DFT its first guesses, and found no other low minimum by pushing the atoms around this pair, leaving aside any in which it goes back. Also relaxed: Mn–Sc2 (4.68 Å), 0.05 eV higher; Mn–Sc3 (3.98 Å), 0.68 eV higher; Mn–Sc3 (3.54 Å), 0.71 eV higher; Mn–Sc1 (3.81 Å), 0.75 eV higher; Mn–Sc1 (3.54 Å), 0.76 eV higher; Li–Sc2 (4.68 Å), 0.87 eV higher; Li–Sc2 (4.55 Å), 0.94 eV higher; Li–Sc2 (4.45 Å), 0.96 eV higher. Further pairs were relaxed only with that potential, which puts Li–Mn (4.38 Å), Li–Mn (4.39 Å), Li–Sc3 (4.28 Å) and 4 more higher, though it can misrank them.", "The remaining notes are on the crystal's structure and ground state.", "The crystal's relaxation began in space group R3m with 14 atoms in the primitive cell, and didn't keep that symmetry.", "Without a U, the gap in r²SCAN of a compound with moments on an open d shell can be several times too narrow."]}, "run_times": {"this_property": ["The learned potential PET-OMat, relaxations of a supercell with an antisite pair (84 atoms, 16 defect positions): 60 s on 16 vCPUs (AMD EPYC).", "r²SCAN relaxation in a fixed cell, 10 runs (84 atoms, 6 k-points, spin-polarised): from 43 s to 2.4 min (both of those: 5 steps) on 16 vCPUs, summing to 16 min.", "r²SCAN single point, 30 runs (spin-polarised): from 14 s (28 atoms, 18 k-points) to 4.6 min (84 atoms, 3×3×3 k-mesh) on 16 vCPUs, summing to 33 min.", "Together these used 14 vCPU-hours.", "Its runs, timed or not, include those on the perfect crystal."]}}